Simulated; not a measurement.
{"formula": "FeBr2", "space_group": "P2_1/m", "property": "relaxed structure and ground state", "method": {"name": "PBEsol", "program": "dft", "in_general": "The crystal is relaxed with density functional theory in a plane-wave PAW code, using PBEsol, a GGA functional, with spin. DFT starts from a learned potential's guess (PET-MAD or PET-OMat) where that lies near the starting structure, and from the starting structure too where the guess goes far. A few collinear magnetic orders are tried wherever a moment survives, and the relaxation keeps the starting symmetry unless such an order lowers it. All this is at 0 K, for perfectly ordered crystals, without zero-point energy, spin–orbit coupling, a Hubbard U or long-range dispersion forces.", "caveats": ["The ground state's runs didn't search the filling of the open d or f shell, so a state of lower energy, perhaps with a gap, may have been missed."]}, "structure": {"cell": {"a": 6.169, "b": 3.578, "c": 6.594, "beta": 90.1}, "sites": [["Fe", "2e", 0.2074, 0.25, 0.4984], ["Br", "2e", 0.594, 0.25, 0.71], ["Br", "2e", 0.9036, 0.25, 0.2494]], "relaxed_in": "PBEsol", "starting_structure": "a measured one from the Crystallography Open Database", "before_relaxation": {"space_group": "P-3m1", "cell": {"a": 3.776, "c": 6.227}, "sites": [["Fe", "1a", 0, 0, 0], ["Br", "2d", "1/3", "2/3", 0.2381]]}}, "values": {"volume_Å3_per_atom": 24.26, "density_g_per_cm3": 4.92, "formation_energy_eV_per_atom": -0.378, "band_gap_eV": 0.0, "magnetic_order": "antiferromagnetic", "net_spin_moment_μB_per_formula_unit": 0.0, "largest_atomic_spin_moment_μB": 3.37}, "measured": ["The calculation began from the structure of COD 8101148 (Zeitschrift für Kristallographie - New Crystal Structures 216, 510, 2001)."], "notes_on_the_results": {"notes": ["Relaxed FeBr₂: space group P2_1/m, 6 atoms in the primitive cell, 24.26 Å³ per atom, 4.92 g/cm³", "The crystal began in space group P-3m1 with 3 atoms in the primitive cell, and lost some of that symmetry.", "Neighbours: Fe has 6 Br at 2.49 to 2.76 Å [FeBr₆ octahedron, uneven bonds, angles 82 to 103°]. Br1 has 3 Fe (2 at 2.57 and 1 at 2.76 Å). Br2 has 3 Fe (1 at 2.49 and 2 at 2.54 Å). The shortest Fe–Fe distance is 3.12 Å.", "The strongest bonds, judged by their lengths, form layers, and the shortest contact between those is Br–Br at 3.93 Å.", "DFT ends in this structure both from the starting structure and from a learned potential's guess.", "Formation energy: −0.378 eV per atom, from hcp Fe (space group P6_3/mmc, antiferromagnetic in PBEsol, unlike the real metal; PBEsol puts this form 37 meV per atom lower than bcc Fe) and solid Br₂ (space group Cmce).", "Magnetism: antiferromagnetic, with no net moment. Spins are parallel out to 3.58 Å, and opposed in all of the Fe–Fe pairs at 4.03 Å. The spins form (1 0 −1) layers 1.9 to 2.6 Å apart, two up and two down. The moments within atomic spheres, whose radii are about 0.4 of each atom's shortest bond and so grow with it, are Fe ±3.37, Br2 ±0.16, Br1 ±0.08 μB.", "This is the lowest state found from 13 collinear starts. On the structure relaxed from parallel spins, rougher runs with fewer k-points give the states these energies in meV per Fe, by the share of Fe–Fe pairs that are opposed: none at 3.62 Å and all at 6.54 Å, −4.3; none at 3.62 Å and half at 6.54 Å, −2.3; parallel, 0; this order (1/3 at 3.62 Å and all at 6.54 Å), +43. With each relaxed and with the full k-points, this state lies 18.1 meV per Fe below parallel spins. The order that is lowest in the list ends 13.3 meV per Fe above this one. The list leaves out further states, from +89 up.", "This order ends lower than in the list, after a relaxation that strains the crystal by up to 1.7% and shifts atoms by up to 0.27 Å.", "Band gap (PBEsol): none, or under 0.05 eV, as the valence and conduction bands touch or nearly do. The density of states at the Fermi level, averaged over about 0.1 eV, is 0.58 per eV per atom."]}, "run_times": {"this_calculation": ["PBEsol single point, 19 runs: from 1 s (3 atoms, 288 k-points, light settings) to 37 s (6 atoms, 144 k-points, spin-polarised, light settings) on 4 vCPUs, summing to 2.9 min.", "PBEsol relaxation, 6 runs (3 atoms): from 2 s (320 k-points, 2 steps) to 75 s (576 k-points, spin-polarised, 11 steps) on 4 vCPUs, summing to 2.2 min.", "PBEsol relaxation, 4 runs (spin-polarised): from 19 s (3 atoms, 3,240 k-points, 3 steps) to 61 s (12 atoms, 126 k-points, 15 steps) on 16 vCPUs (AMD EPYC), summing to 2.9 min.", "PBEsol single point with band energies (12 atoms, 288 k-points, bands at 237 k-points, spin-polarised): 28 s on 16 vCPUs (AMD EPYC).", "Together these used 74 vCPU-minutes."]}}